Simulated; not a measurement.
{"formula": "SmRu2CP", "space_group": "Cmcm", "property": "Bader charges", "method": {"name": "r²SCAN, with Bader's analysis of the density", "program": "our DFT code", "known_error": "In our tests on ten compounds of lanthanides with 4f in the core, our DFT code's charge on the lanthanide was 0.03 to 0.08 e higher than VASP's, and no other element's differed by more."}, "notes": ["A Bader charge is not an oxidation state: in a salt it's usually smaller, and in an alloy it also counts how the atoms share the space.", "Our own script averages the atoms' charges, and gives any maximum of the density on a bond between two like atoms of a non-metal or metalloid to those atoms.", "Electrons between the atoms, as in an electride, count as an atom's unless the density has a maximum there.", "The remaining notes are on the crystal's structure and ground state.", "Sm is calculated as trivalent, with its 4f electrons held in the core, so their moment and levels are left out. Its PAW file is pslibrary's, regenerated with an added f projector that was set by agreement with VASP."], "structure": {"cell": {"a": 3.846, "b": 10.932, "c": 7.087}, "sites": [["Sm", "4c", 0, 0.454, 0.25], ["Ru", "8f", 0, 0.1663, 0.0541], ["C", "4a", 0, 0, 0], ["P", "4c", 0, 0.7301, 0.25]], "relaxed_in": "r²SCAN", "starting_structure": "a calculated one from the Materials Project"}, "values": {"mean_charges_e": {"Sm": 1.7, "Ru": 0.02, "C": -1.12, "P": -0.62}, "mean_basin_volumes_Å3": {"Sm": 16.3, "Ru": 15.6, "C": 11.6, "P": 15.4}}, "ground_state": {"method": "r²SCAN", "program": "our DFT code", "energy_above_hull_meV_per_atom": 0, "magnetic_order_without_4f_moments": "none"}, "run_times": {"this_property": ["Our DFT code, r²SCAN single point with Bader charges (10 atoms, 600 k-points): 39 s on 4 vCPUs (AMD EPYC)."]}}